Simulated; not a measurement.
{"formula": "Ni2NbGa", "space_group": "Fm-3m", "property": "surface energy and work function", "of": {"face": "(1 1 1)", "terminations": ["Ga, with Ni at 0.86 Å beneath it as cut", "Ni, with Nb at 0.86 Å beneath it as cut"]}, "method": {"name": "r²SCAN on a slab", "program": "dft", "known_error": "In our r²SCAN tests, work functions were 0.2 eV too low on average and up to 0.7 (37 faces of 16 crystals), and five elements' mean surface energies within 21% of measurement; compounds' are untested."}, "notes": ["The slab has no spin, so any moment that Ni would take up at the face is left out.", "The surface stress is rough: in our test on one face of a metal, it went from 0.8 to 1.9 N/m with the mesh and the thickness.", "The cut breaks 26.2 Ni–Ga (2.57 Å), 19.7 Nb–Ga (2.97 Å), 19.7 Ni–Ni (2.97 Å) and 13.1 Ni–Nb (2.57 Å) bonds per nm², for the two new faces together.", "The slab's two sides differ, so its energy and stress are their means, and any pair of numbers is in the order of the terminations.", "The slab is bare and stoichiometric. A learned potential (PET-OMat) chose its cut and starting positions, from which r²SCAN relaxed it, with its middle held. A reconstruction may have been missed, and no other thickness was tried.", "The remaining notes are on the crystal's structure and ground state.", "A real form can lie above another if it is made at high pressure or temperature. DFT can also misrank two forms, as r²SCAN puts rutile above anatase, and hcp Co above bcc."], "structure": {"cell": {"a": 5.934}, "sites": [["Ni", "8c", 0.25, 0.25, 0.25], ["Nb", "4a", 0, 0, 0], ["Ga", "4b", 0.5, 0.5, 0.5]], "relaxed_in": "r²SCAN", "starting_structure": "a calculated one from the Materials Project", "slab": {"atoms": 20, "thickness_A": 17.1, "surface_cell": {"a": 4.2, "b": 4.2, "gamma": 120.0}}}, "values": {"mean_surface_energy_J_per_m2": 2.18, "work_function_eV": [4.58, 4.7], "mean_tensile_surface_stress_averaged_over_directions_N_per_m": 0.3, "outer_atoms_move_out_from_slab_middle_A": [{"Ga": -0.24}, {"Ni": -0.32}]}, "ground_state": {"method": "r²SCAN", "program": "dft", "energy_above_hull_meV_per_atom": 40, "magnetic_order": "none"}, "notes_on_the_results": {"notes": ["Another cut of this face gives 2.02 J/m².", "The remaining notes are on the crystal's structure and ground state.", "The crystal lies 40 meV per atom above another structure of this formula, one from Alexandria in space group P6_3/mmc."]}, "run_times": {"this_property": ["The learned potential PET-OMat, first guess at the structure, which DFT may not use (4 atoms): 7 s on 4 vCPUs (Intel Xeon).", "The learned potential PET-OMat, screening and relaxations of candidate slabs, 3 runs (at most 112 atoms): from 25 s (1 face) to 76 s (7 faces) on 16 vCPUs (Intel Xeon), summing to 2.2 min.", "r²SCAN relaxation in a fixed cell, 5 runs (cell with vacuum): from 16 s (20 atoms, 81 k-points, 6 steps) to 62 s (40 atoms, 45 k-points, 6 steps) on 16 vCPUs (AMD EPYC), summing to 3.1 min.", "r²SCAN single point, 7 runs: from 16 s (20 atoms, 169 k-points, cell with vacuum) to 70 s (40 atoms, 104 k-points, cell with vacuum) on 16 vCPUs (AMD EPYC), summing to 4.6 min.", "r²SCAN single point, 3 runs (4 atoms): from 35 s (3,211 k-points) to 73 s (4,030 k-points) on 4 vCPUs (AMD EPYC), summing to 2.5 min.", "Together these used 2.8 vCPU-hours.", "These runs were for 5 cuts of its faces together."]}}